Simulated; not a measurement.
{"formula": "Sc2Co", "space_group": "I4/mcm", "property": "surface energy and work function", "of": {"face": "(1 1 0)", "termination": "half a plane of Sc, with Sc at 1.61 Å beneath it as cut"}, "method": {"name": "r²SCAN on a slab", "program": "dft"}, "notes": ["The cut leaves half of one plane on each side, and a face that ends in a whole plane can have very different values.", "The cut breaks 39.8 Sc–Sc (3.22 to 3.62 Å) and 15.9 Sc–Co (2.71 Å) bonds per nm², for the two new faces together.", "The slab is bare and stoichiometric. A learned potential (PET-OMat) chose its cut and starting positions, from which r²SCAN relaxed it.", "The remaining notes are on the crystal's structure and ground state.", "r²SCAN puts the magnetic metals Cr, Fe and Co too low in energy beside many of their compounds, so one that has been made can seem unstable, most of all where that element is among its competing phases.", "r²SCAN can give a metal moments that are too large, or that the real one lacks, and can choose the wrong order."], "caution": "Some of these results are doubtful; see the notes after them.", "structure": {"cell": {"a": 6.325, "c": 5.623}, "sites": [["Sc", "8h", 0.1797, 0.6797, 0], ["Co", "4a", 0, 0, 0.25]], "relaxed_in": "r²SCAN", "starting_structure": "a measured one from the Crystallography Open Database", "slab": {"atoms": 36, "thickness_A": 13.4, "surface_cell": {"a": 5.62, "b": 8.94, "gamma": 90.0}}}, "values": {"surface_energy_J_per_m2": null, "work_function_eV": null}, "ground_state": {"method": "r²SCAN", "program": "dft", "energy_above_hull_meV_per_atom": 63, "magnetic_order": "antiferromagnetic"}, "notes_on_the_results": {"notes": ["Those differ slightly, which adds to the error of any difference between the runs, and can by itself fail a check.", "The slab, or the cell that it's set against, may not have kept the crystal's state of spins and orbitals. So its figures are unreliable, and none is given as a value.", "The remaining notes are on the crystal's structure and ground state.", "Learned potentials relaxed some other structures of this formula and put them higher, and DFT didn't calculate them, so one may still be lower."], "on_the_method": {"known_error": "None applies, since it gives no value."}}, "run_times": {"this_property": ["The learned potential PET-OMat, first guess at the structure, which DFT may not use (12 atoms): 6 s on 4 vCPUs (AMD EPYC).", "The learned potential PET-OMat, screening and relaxations of candidate slabs, 3 runs (at most 96 atoms): from 44 s (1 face) to 3.5 min (12 faces) on 16 vCPUs, summing to 5.7 min.", "r²SCAN relaxation in a fixed cell, 4 runs (spin-polarised, cell with vacuum): from 3.0 min (36 atoms, 35 k-points, 4 steps) to 75 min (72 atoms, 16 k-points, 9 steps) on 16 vCPUs (Intel Xeon), summing to 89 min.", "r²SCAN single point, 8 runs (spin-polarised): from 84 s (12 atoms, 1,008 k-points) to 9.8 min (60 atoms, 42 k-points, cell with vacuum) on 16 vCPUs (Intel Xeon), summing to 37 min.", "r²SCAN single point (72 atoms, 36 k-points, spin-polarised, cell with vacuum): 49 min on 32 vCPUs (Intel Xeon).", "r²SCAN relaxation in a fixed cell, with its SCF unconverged (36 atoms, 35 k-points, spin-polarised, cell with vacuum): 28 min on 16 vCPUs (Intel Xeon).", "r²SCAN relaxation in a fixed cell (36 atoms, 35 k-points, spin-polarised, cell with vacuum, 6 steps): 95 min on 32 vCPUs (Intel Xeon).", "Together these used 120 vCPU-hours.", "These runs were for 5 cuts of its faces together."]}}